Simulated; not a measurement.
{"formula": "CuSi2P3", "space_group": "Imm2", "property": "Seebeck coefficient against doping and temperature", "of": {"carriers": "holes"}, "method": {"name": "Boltzmann equation at a constant relaxation time, on HSE06's bands with spin–orbit coupling, as our own script fitted them to its levels and r²SCAN's", "program": "The DFT code and BoltzTraP2 26.3.1", "known_error": "In our tests on five undoped semimetals at 300 K, it had the wrong sign in two, and missed the measured coefficients by 8 to 79 μV/K, while it gave another, Fe₂VAl, a false gap of about 1 eV. In later tests with the DFT code on ScAs and WSi₂, whose bands overlap by over 1 eV, it had the right signs, and missed their small coefficients by up to 7 μV/K. In our tests on 16 doped crystals with gaps under 1 eV in r²SCAN, it missed 66 measured coefficients by 20 μV/K in the median, and nine in ten by under 70."}, "notes": ["BoltzTraP2 interpolated the bands from 330 k-points that symmetry leaves distinct, and misses further points near the edges by about 1 meV.", "The undoped values hang on the gap, and the coefficient above all on the assumption that electrons and holes have the same relaxation time.", "Each mass is that of one parabolic band with as many holes and the same conductivity or Seebeck coefficient. Those are of the holes alone, and count the undoped crystal's own among them.", "While one sign of carrier conducts, the coefficient depends on how the relaxation time changes with energy, and not on its length. The second set of values has scattering in proportion to the density of states, which in doped crystals missed measurements by more, nearly always falling short, and sometimes had the wrong sign.", "The highest power factor is sought among the dopings of 10¹⁷ to 10²¹ per cm³ that give the coefficient the carriers' own sign, and leave the Fermi level within 0.5 eV of the gap.", "Doping only moves the Fermi level in the static crystal's bands, which is crude at 10²¹ per cm³. Phonon drag and polarons are left out, and whether the crystal can be so doped or so heated isn't calculated."], "caution": "Some of these results are doubtful; see the notes after them.", "structure": {"cell": {"a": 3.682, "b": 11.032, "c": 5.273}, "sites": [["Cu", "2a", 0, 0, 0], ["Si", "4d", 0, 0.3367, 0.0096], ["P", "2b", 0, 0.5, 0.2522], ["P", "4d", 0, 0.1664, 0.2505]], "relaxed_in": "r²SCAN", "starting_structure": "a calculated one from the Alexandria database"}, "values": {"net_doping_per_cm3": [1e+18, 1e+19, 1e+20, 1e+21], "seebeck_coefficient_microvolt_per_K": {"300 K": [461, 287, 118, 19], "600 K": [-6, 239, 186, 40], "900 K": [-41, 30, 201, 60]}, "seebeck_coefficient_with_scattering_by_density_of_states_microvolt_per_K": {"300 K": [409, 240, 83, 10], "600 K": [-38, 185, 148, 22], "900 K": [-34, 22, 164, 34]}, "seebeck_coefficient_by_axis_microvolt_per_K": {"a": {"300 K": [458, 286, 117, 20], "600 K": [-16, 233, 185, 41], "900 K": [-42, 28, 201, 62]}, "b": {"300 K": [426, 276, 102, 12], "600 K": [-188, 98, 160, 27], "900 K": [-202, -151, 140, 41]}, "c": {"300 K": [488, 300, 130, 17], "600 K": [223, 331, 197, 35], "900 K": [78, 146, 219, 51]}}, "conductivity_over_relaxation_time_1e18_per_ohm_m_s": {"300 K": [0.059, 0.58, 5.9, 52], "600 K": [0.55, 0.78, 5.9, 51], "900 K": [2.4, 2.4, 6.1, 49]}, "conductivity_over_relaxation_time_by_axis_1e18_per_ohm_m_s": {"a": {"300 K": [0.14, 1.4, 14, 120], "600 K": [1.3, 1.9, 14, 120], "900 K": [5.6, 5.6, 14, 120]}, "b": {"300 K": [0.011, 0.1, 0.94, 4.9], "600 K": [0.14, 0.14, 0.84, 4.8], "900 K": [0.6, 0.54, 0.83, 4.6]}, "c": {"300 K": [0.025, 0.25, 2.8, 29], "600 K": [0.17, 0.35, 3.0, 28], "900 K": [0.85, 0.94, 3.2, 26]}}, "undoped_seebeck_coefficient_microvolt_per_K": {"300 K": -83, "600 K": -49, "900 K": -49}, "undoped_seebeck_coefficient_with_scattering_by_density_of_states_microvolt_per_K": {"300 K": -128, "600 K": -74, "900 K": -40}, "undoped_seebeck_coefficient_by_axis_microvolt_per_K": {"a": {"300 K": -97, "600 K": -59, "900 K": -49}, "b": {"300 K": -318, "600 K": -219, "900 K": -207}, "c": {"300 K": 342, "600 K": 188, "900 K": 70}}, "undoped_conductivity_over_relaxation_time_1e18_per_ohm_m_s": {"300 K": 0.015, "600 K": 0.55, "900 K": 2.4}, "undoped_conductivity_over_relaxation_time_by_axis_1e18_per_ohm_m_s": {"a": {"300 K": 0.037, "600 K": 1.3, "900 K": 5.6}, "b": {"300 K": 0.0045, "600 K": 0.15, "900 K": 0.61}, "c": {"300 K": 0.0037, "600 K": 0.16, "900 K": 0.84}}, "undoped_carriers_of_each_sign_per_cm3": {"300 K": 1.1e+17, "600 K": 4.1e+18, "900 K": 1.8e+19}, "fermi_level_below_the_valence_band_top_eV": {"300 K": [-0.08, -0.02, 0.08, 0.4], "600 K": [-0.13, -0.08, 0.05, 0.39], "900 K": [-0.14, -0.12, 0.02, 0.39]}, "conductivity_mass_in_electron_masses": {"300 K": [0.49, 0.49, 0.48, 0.54], "600 K": [0.48, 0.48, 0.48, 0.55], "900 K": [0.49, 0.49, 0.49, 0.57]}, "seebeck_mass_in_electron_masses": {"300 K": [0.92, 0.92, 0.95, 0.65], "600 K": [0.93, 0.93, 0.92, 0.67], "900 K": [0.88, 0.88, 0.87, 0.68]}, "highest_power_factor_over_relaxation_time_1e10_W_per_m_K2_s": {"300 K": 8.3, "600 K": 22, "900 K": 33}, "doping_at_that_power_factor_per_cm3": {"300 K": 1e+20, "600 K": 2e+20, "900 K": 3e+20}, "seebeck_coefficient_at_that_power_factor_microvolt_per_K": {"300 K": 105, "600 K": 144, "900 K": 148}, "gap_of_these_bands_eV": 0.27}, "ground_state": {"method": "r²SCAN", "program": "dft", "energy_above_hull_meV_per_atom": 5, "magnetic_order": "none"}, "notes_on_the_results": {"notes": ["The bands are r²SCAN's, corrected by a fit to HSE06's own levels at 89 k-points. Near the edges the fit misses a point that is left out of it by about 4 meV, on average.", "The bands have a gap of 0.27 eV, against an overlap of 0.04 eV in r²SCAN with spin–orbit coupling.", "Within 0.3 eV of their top, the valence bands have maxima at the zone-boundary point k = (0, 1, 0) (one valley). Here k is in the reciprocal axes of the conventional cell. Valleys with a barrier of under 15 meV between them count as one.", "If the real crystal has a gap, even HSE06 may leave it too narrow or closed, since the structure was relaxed without one, which can move the bonds that set it.", "The undoped crystal's own electrons and holes change the coefficient by 10 μV/K or more up to 10¹⁸ per cm³ at 300 K, up to 10¹⁹ at 600 K and up to 10²⁰ at 900 K, and the second set's often at heavier doping and lower temperature too. Those values, of which some even have their sign reversed, hang on the gap, and on giving electrons and holes the same relaxation time.", "The values without an axis are for grains of all orientations side by side. It can conduct under 5% as well along b as it does at best, so the coefficient there is of little use, and a few carriers of the other sign can set it.", "The remaining notes are on the crystal's structure and ground state.", "The crystal lies 5 meV per atom above another structure of this formula, one from Alexandria in space group Cc.", "The ground state's bands, in r²SCAN, touch or overlap only slightly, and that functional can close a real gap."]}, "run_times": {"this_property": ["r²SCAN+SOC single point with band energies, 5 runs (6 atoms, 480 k-points): from 9 s (bands at 21 k-points) to 27 s (bands at 167 k-points) on 16 vCPUs (AMD EPYC), summing to 90 s.", "Gaussian-process model of a hybrid's correction to the bands, 4 runs: 2 s each on 4 vCPUs (Intel Xeon), summing to 8 s.", "HSE06+SOC single point with band energies, 3 runs (6 atoms, 72 k-points, light settings): from 46 s (bands at 28 k-points) to 51 s (bands at 20 k-points) on 16 vCPUs (AMD EPYC), summing to 2.4 min.", "BoltzTraP2, band interpolation and Boltzmann transport (6 atoms, 12 bands, 330 irreducible k-points): 8 s on 4 vCPUs (Intel Xeon).", "BoltzTraP2, band interpolation and search for valleys (6 atoms, 12 bands, 330 irreducible k-points): 5 s on 4 vCPUs (Intel Xeon).", "Together these used 64 vCPU-minutes."]}}